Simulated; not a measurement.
{"material": "La₀.₅Y₀.₅ScO₃/LaScO₃ on KTaO₃(001)", "family": "junctions of perovskite oxides", "design": {"substrate": "KTaO3", "face": "001", "first": "La0.5Y0.5ScO3", "second": "LaScO3"}, "junction": "La₀.₅Y₀.₅ScO₃/LaScO₃ on KTaO₃(001)", "structure": "perovskite", "substrate": "KTaO₃", "face": "(001)", "method": {"program": "dft", "version": "0.2.0 for most permittivities and relaxations of superlattices", "settings": "PAW at 520 eV. Each layer is relaxed in r²SCAN as a strained bulk crystal. Its band edges are those of a dielectric-dependent hybrid, which is PBE0 with its share of exact exchange set once to the inverse of the layer's electronic permittivity in r²SCAN. r²SCAN adds the shifts from a finer k-mesh and from spin–orbit coupling. The potentials at the atoms of an r²SCAN superlattice line up the two layers, whose middles are held while the interfaces relax, and the barriers are the mean of its two interfaces'."}, "check_against_measurements": {"summary": "The barrier for holes was compared with five measured junctions (Schafranek et al., 2011; Treske et al., 2015; Baniecki et al., 2017; Kim et al., 2019; Hoffmann et al., 2026), which are too few for a verdict. Two of the five are photoemission values that their authors think 0.3 and 0.4 eV too small, and two more junctions were left out since laboratories disagree. Its mean error was 0.58 eV in a value, more than the measured values' mean size of 0.34 eV, and 0.43 eV in a change between two junctions, which beats predicting no change (0.73 eV) only through one of the five. Two barriers calculated as 1.1 eV were measured as 0.16 and 0.30 eV, and one calculated as −0.54 eV as 0.15 eV. HSE06, which hadn't been chosen beforehand, did better on the same five, with 0.37 eV in a value and 0.16 eV in a change. The barrier for electrons did worse than predicting no change, with a mean error of 1.2 eV on six junctions, whose values were derived from valence offsets and gaps, or from tunnelling fits that their authors call underestimates (Kim et al., 2017 and 2019; Cho et al., 2021). Alloys and the gaps are unchecked.", "properties": {"barrier for holes": {"bar": "missed, with too few cases, an error in a change of 0.43 eV, against a bar of 0.35 and 0.73 for predicting no change, and an error in a value of 0.58 eV, against a bar of 0.17", "least_change_taken_as_resolved": "0.75 eV"}}, "failed": {"barrier for electrons": "an error in a change of 0.83 eV, against a bar of 0.13 and 0.27 for predicting no change"}}, "warnings": "An alloy is one small ordered cell, the interfaces are undoped, and the atoms don't vibrate. Whether a layer could be grown, or would relax its strain, separate or take another structure, is untested. Each bulk layer keeps a centre of inversion, so a ferroelectric is calculated unpolarised. The superlattice's free planes can polarise. In five junctions with a titanate, barring their moves in the plane changed the r²SCAN line-up by up to 0.05 eV. Relaxed in the DFT code's r²SCAN, eleven alloys' lattice constants lay from 0.1% below to 0.8% above the interpolated ones, so an alloy's strains can be out by that much. Two B cations in equal amounts are in rock-salt order, whose gap may be far from a random alloy's. The layers share an AO plane at one interface and a BO₂ plane at the other, and the barriers are the mean of the two. Those planes leave no charge even where the cations' valences differ, so any electron gas is left out.", "definitions": "The barrier for electrons is the second layer's conduction edge less the first's, and that for holes is the first's valence edge less the second's. Of the four methods, the last is the result, and the only one that the check against measurements speaks of. The substrate only sets the lattice in the plane. Strain is positive under tension, against a lattice that in an alloy is interpolated linearly between calculated ones.", "barriers_from_the_first_layer_into_the_second_eV": {"r²SCAN": {"electrons": -0.096, "holes": 0.008}, "HSE06": {"electrons": -0.057, "holes": 0.005}, "dielectric-dependent hybrid": {"electrons": -0.094, "holes": -0.036}, "that hybrid with spin–orbit coupling": {"electrons": -0.091, "holes": -0.03}}, "calculated_alignment": "between straddling and staggered, as one barrier is under 0.1 eV", "layers": [{"material": "La₀.₅Y₀.₅ScO₃", "is_an_ordered_model_of_an_alloy": true, "strains_along_the_cell_vectors_in_the_plane_percent": [-0.18, -0.18], "principal_strains_in_the_plane_percent": [-0.18, -0.18], "strain_along_the_growth_percent": 0.44, "mean_bonds_A": {"Sc–O": 2.102}, "mean_B_O_B_angles_degrees": {"in the plane": 144.9, "across the plane": 142.4}, "electronic_permittivity_r2scan": 4.5, "share_of_exact_exchange": 0.222, "orbitals_of_the_edges_r2scan": {"valence": {"O 2p": 0.953, "La 5p": 0.012, "La 5d": 0.012, "Y 4d": 0.014}, "conduction": {"O 2p": 0.038, "Sc 3d": 0.687, "La 5d": 0.099, "La 4f": 0.152, "Y 4d": 0.022}}, "gap_eV": {"r²SCAN": 4.566, "HSE06": 5.866, "dielectric-dependent hybrid": 6.331, "that hybrid with spin–orbit coupling": 6.321}, "structure_before_relaxing_A": {"symbols": ["O", "O", "O", "O", "O", "O", "O", "O", "O", "O", "O", "O", "Sc", "Sc", "Sc", "Sc", "La", "Y", "La", "Y"], "cell": [[5.643, 0.0, 0.0], [0.0, 5.643, 0.0], [0.0, 0.0, 8.003498]], "positions": [[1.269675, 1.551825, -0.200076], [4.091175, 1.269675, 0.200076], [1.551825, 4.373325, -0.200076], [4.373325, 4.091175, 0.200076], [0.282166, 0.0, 2.000874], [2.539334, 2.8215, 2.000874], [1.269675, 1.551825, 4.201825], [4.091175, 1.269675, 3.801673], [1.551825, 4.373325, 4.201825], [4.373325, 4.091175, 3.801673], [-0.282166, 0.0, 6.002623], [3.103666, 2.8215, 6.002623], [0.0, 0.0, 0.0], [2.8215, 2.8215, 0.0], [0.0, 0.0, 4.001749], [2.8215, 2.8215, 4.001749], [2.8215, 0.0, 2.000874], [0.0, 2.8215, 2.000874], [2.8215, 0.0, 6.002623], [0.0, 2.8215, 6.002623]]}, "structure_after_relaxing_A": {"symbols": ["O", "O", "O", "O", "O", "O", "O", "O", "O", "O", "O", "O", "Sc", "Sc", "Sc", "Sc", "La", "Y", "La", "Y"], "cell": [[5.643, 0.0, 0.0], [0.0, 5.643, 0.0], [0.0, 0.0, 8.029821]], "positions": [[1.105061, 1.724743, 7.507759], [3.960881, 1.139293, 0.436399], [1.682119, 4.503707, 7.593422], [4.537939, 3.918257, 0.522063], [0.555548, 0.317424, 2.007455], [2.112022, 2.980542, 2.007455], [1.105061, 1.724743, 4.536973], [3.960881, 1.139293, 3.578512], [1.682119, 4.503707, 4.45131], [4.537939, 3.918257, 3.492848], [5.087452, -0.317424, 6.022366], [3.530978, 2.662458, 6.022366], [0.0, 0.0, 0.0], [2.8215, 2.8215, 0.0], [0.0, 0.0, 4.014911], [2.8215, 2.8215, 4.014911], [2.872534, -0.259644, 2.007455], [-0.092194, 2.536216, 2.007455], [2.770466, 0.259644, 6.022366], [0.092194, 3.106784, 6.022366]]}}, {"material": "LaScO₃", "is_an_ordered_model_of_an_alloy": false, "strains_along_the_cell_vectors_in_the_plane_percent": [-1.57, -1.57], "principal_strains_in_the_plane_percent": [-1.57, -1.57], "strain_along_the_growth_percent": 1.23, "mean_bonds_A": {"Sc–O": 2.09}, "mean_B_O_B_angles_degrees": {"in the plane": 148.6, "across the plane": 149.7}, "electronic_permittivity_r2scan": 4.65, "share_of_exact_exchange": 0.215, "orbitals_of_the_edges_r2scan": {"valence": {"O 2p": 0.959, "La 5p": 0.011, "La 5d": 0.019, "La 4f": 0.006}, "conduction": {"O 2p": 0.025, "Sc 3d": 0.631, "La 5d": 0.108, "La 4f": 0.235}}, "gap_eV": {"r²SCAN": 4.479, "HSE06": 5.815, "dielectric-dependent hybrid": 6.201, "that hybrid with spin–orbit coupling": 6.2}, "structure_before_relaxing_A": {"symbols": ["O", "O", "O", "O", "O", "O", "O", "O", "O", "O", "O", "O", "Sc", "Sc", "Sc", "Sc", "La", "La", "La", "La"], "cell": [[5.643, 0.0, 0.0], [0.0, 5.643, 0.0], [0.0, 0.0, 8.184333]], "positions": [[1.269675, 1.551825, -0.204626], [4.091175, 1.269675, 0.204626], [1.551825, 4.373325, -0.204626], [4.373325, 4.091175, 0.204626], [0.282126, 0.0, 2.046083], [2.539374, 2.8215, 2.046083], [1.269675, 1.551825, 4.296792], [4.091175, 1.269675, 3.887541], [1.551825, 4.373325, 4.296792], [4.373325, 4.091175, 3.887541], [-0.282126, 0.0, 6.13825], [3.103626, 2.8215, 6.13825], [0.0, 0.0, 0.0], [2.8215, 2.8215, 0.0], [0.0, 0.0, 4.092167], [2.8215, 2.8215, 4.092167], [2.8215, 0.0, 2.046083], [0.0, 2.8215, 2.046083], [2.8215, 0.0, 6.13825], [0.0, 2.8215, 6.13825]]}, "structure_after_relaxing_A": {"symbols": ["O", "O", "O", "O", "O", "O", "O", "O", "O", "O", "O", "O", "Sc", "Sc", "Sc", "Sc", "La", "La", "La", "La"], "cell": [[5.643, 0.0, 0.0], [0.0, 5.643, 0.0], [0.0, 0.0, 8.206752]], "positions": [[1.155121, 1.67032, 7.780902], [3.976621, 1.15118, 0.42585], [1.666379, 4.49182, 7.780902], [4.487879, 3.97268, 0.42585], [0.534611, 0.151679, 2.051688], [2.286889, 2.973179, 2.051688], [1.155121, 1.67032, 4.529226], [3.976621, 1.15118, 3.677526], [1.666379, 4.49182, 4.529226], [4.487879, 3.97268, 3.677526], [5.108389, -0.151679, 6.155064], [3.356111, 2.669821, 6.155064], [0.0, 0.0, 0.0], [2.8215, 2.8215, 0.0], [0.0, 0.0, 4.103376], [2.8215, 2.8215, 4.103376], [2.881325, -0.216637, 2.051688], [-0.059825, 2.604863, 2.051688], [2.761675, 0.216637, 6.155064], [0.059825, 3.038137, 6.155064]]}}], "superlattice": {"thicknesses_A": {"La₀.₅Y₀.₅ScO₃": 22.1, "LaScO₃": 26.7}, "atoms_held": [1, 3, 6, 8, 11, 14, 17, 20, 23, 26, 29, 31, 34, 36, 39, 42, 45, 48, 51, 53, 56, 59, 63, 66, 70, 73, 76, 79, 82, 85, 89, 92, 95, 98, 102, 105, 108, 111, 115, 118], "structure_before_relaxing_A": {"symbols": ["O", "O", "O", "O", "O", "O", "O", "O", "O", "O", "O", "O", "O", "O", "O", "O", "O", "O", "O", "O", "O", "O", "O", "O", "O", "O", "O", "O", "O", "O", "O", "O", "O", "Sc", "Sc", "Sc", "Sc", "Sc", "Sc", "Sc", "Sc", "Sc", "Sc", "Sc", "La", "La", "La", "Y", "Y", "Y", "La", "La", "Y", "Y", "Y", "O", "O", "O", "O", "O", "O", "O", "O", "O", "O", "O", "O", "O", "O", "O", "O", "O", "O", "O", "O", "O", "O", "O", "O", "O", "O", "O", "O", "O", "O", "O", "O", "O", "O", "O", "O", "O", "O", "O", "Sc", "Sc", "Sc", "Sc", "Sc", "Sc", "Sc", "Sc", "Sc", "Sc", "Sc", "Sc", "Sc", "La", "La", "La", "La", "La", "La", "La", "La", "La", "La", "La", "La", "La"], "cell": [[5.643, 0.0, 0.0], [0.0, 5.643, 0.0], [0.0, 0.0, 48.753952]], "positions": [[1.105061, 1.724743, 48.23189], [1.105061, 1.724743, 7.507759], [1.105061, 1.724743, 15.53758], [3.960881, 1.139293, 8.46622], [3.960881, 1.139293, 16.496041], [1.682119, 4.503707, 48.317553], [1.682119, 4.503707, 7.593422], [1.682119, 4.503707, 15.623243], [4.537939, 3.918257, 8.551884], [4.537939, 3.918257, 16.581705], [0.555548, 0.317424, 2.007455], [0.555548, 0.317424, 10.037276], [0.555548, 0.317424, 18.067097], [2.112022, 2.980542, 2.007455], [2.112022, 2.980542, 10.037276], [2.112022, 2.980542, 18.067097], [1.105061, 1.724743, 4.536973], [1.105061, 1.724743, 12.566794], [1.105061, 1.724743, 20.596615], [3.960881, 1.139293, 3.578512], [3.960881, 1.139293, 11.608333], [3.960881, 1.139293, 19.638154], [1.682119, 4.503707, 4.45131], [1.682119, 4.503707, 12.481131], [1.682119, 4.503707, 20.510952], [4.537939, 3.918257, 3.492848], [4.537939, 3.918257, 11.522669], [4.537939, 3.918257, 19.55249], [5.087452, 5.325576, 6.022366], [5.087452, 5.325576, 14.052187], [3.530978, 2.662458, 6.022366], [3.530978, 2.662458, 14.052187], [3.530978, 2.662458, 22.082008], [-0.0, -0.0, -0.0], [-0.0, -0.0, 8.029821], [-0.0, -0.0, 16.059642], [2.8215, 2.8215, 8.029821], [2.8215, 2.8215, 16.059642], [-0.0, -0.0, 4.014911], [-0.0, -0.0, 12.044732], [-0.0, -0.0, 20.074553], [2.8215, 2.8215, 4.014911], [2.8215, 2.8215, 12.044732], [2.8215, 2.8215, 20.074553], [2.872534, 5.383356, 2.007455], [2.872534, 5.383356, 10.037276], [2.872534, 5.383356, 18.067097], [5.550806, 2.536216, 2.007455], [5.550806, 2.536216, 10.037276], [5.550806, 2.536216, 18.067097], [2.770466, 0.259644, 6.022366], [2.770466, 0.259644, 14.052187], [0.092194, 3.106784, 6.022366], [0.092194, 3.106784, 14.052187], [0.092194, 3.106784, 22.082008], [1.155121, 1.67032, 23.707846], [1.155121, 1.67032, 31.914598], [1.155121, 1.67032, 40.12135], [3.976621, 1.15118, 24.559546], [3.976621, 1.15118, 32.766298], [3.976621, 1.15118, 40.97305], [3.976621, 1.15118, 0.42585], [1.666379, 4.49182, 23.707846], [1.666379, 4.49182, 31.914598], [1.666379, 4.49182, 40.12135], [4.487879, 3.97268, 24.559546], [4.487879, 3.97268, 32.766298], [4.487879, 3.97268, 40.97305], [4.487879, 3.97268, 0.42585], [0.534611, 0.151679, 26.185384], [0.534611, 0.151679, 34.392136], [0.534611, 0.151679, 42.598888], [2.286889, 2.973179, 26.185384], [2.286889, 2.973179, 34.392136], [2.286889, 2.973179, 42.598888], [1.155121, 1.67032, 28.662922], [1.155121, 1.67032, 36.869674], [1.155121, 1.67032, 45.076426], [3.976621, 1.15118, 27.811222], [3.976621, 1.15118, 36.017974], [3.976621, 1.15118, 44.224726], [1.666379, 4.49182, 28.662922], [1.666379, 4.49182, 36.869674], [1.666379, 4.49182, 45.076426], [4.487879, 3.97268, 27.811222], [4.487879, 3.97268, 36.017974], [4.487879, 3.97268, 44.224726], [5.108389, 5.491321, 22.082008], [5.108389, 5.491321, 30.28876], [5.108389, 5.491321, 38.495512], [5.108389, 5.491321, 46.702264], [3.356111, 2.669821, 30.28876], [3.356111, 2.669821, 38.495512], [3.356111, 2.669821, 46.702264], [-0.0, -0.0, 24.133696], [-0.0, -0.0, 32.340448], [-0.0, -0.0, 40.5472], [2.8215, 2.8215, 24.133696], [2.8215, 2.8215, 32.340448], [2.8215, 2.8215, 40.5472], [2.8215, 2.8215, -0.0], [-0.0, -0.0, 28.237072], [-0.0, -0.0, 36.443824], [-0.0, -0.0, 44.650576], [2.8215, 2.8215, 28.237072], [2.8215, 2.8215, 36.443824], [2.8215, 2.8215, 44.650576], [2.881325, 5.426363, 26.185384], [2.881325, 5.426363, 34.392136], [2.881325, 5.426363, 42.598888], [5.583175, 2.604863, 26.185384], [5.583175, 2.604863, 34.392136], [5.583175, 2.604863, 42.598888], [2.761675, 0.216637, 22.082008], [2.761675, 0.216637, 30.28876], [2.761675, 0.216637, 38.495512], [2.761675, 0.216637, 46.702264], [0.059825, 3.038137, 30.28876], [0.059825, 3.038137, 38.495512], [0.059825, 3.038137, 46.702264]]}, "structure_after_relaxing_A": {"symbols": ["O", "O", "O", "O", "O", "O", "O", "O", "O", "O", "O", "O", "O", "O", "O", "O", "O", "O", "O", "O", "O", "O", "O", "O", "O", "O", "O", "O", "O", "O", "O", "O", "O", "Sc", "Sc", "Sc", "Sc", "Sc", "Sc", "Sc", "Sc", "Sc", "Sc", "Sc", "La", "La", "La", "Y", "Y", "Y", "La", "La", "Y", "Y", "Y", "O", "O", "O", "O", "O", "O", "O", "O", "O", "O", "O", "O", "O", "O", "O", "O", "O", "O", "O", "O", "O", "O", "O", "O", "O", "O", "O", "O", "O", "O", "O", "O", "O", "O", "O", "O", "O", "O", "O", "Sc", "Sc", "Sc", "Sc", "Sc", "Sc", "Sc", "Sc", "Sc", "Sc", "Sc", "Sc", "Sc", "La", "La", "La", "La", "La", "La", "La", "La", "La", "La", "La", "La", "La"], "cell": [[5.643, 0.0, 0.0], [0.0, 5.643, 0.0], [0.0, 0.0, 48.753952]], "positions": [[1.187688, 1.651839, 48.27963], [1.105061, 1.724743, 7.507759], [1.105082, 1.72501, 15.539874], [3.960881, 1.139293, 8.46622], [3.96253, 1.141405, 16.503562], [1.719899, 4.518526, 48.331405], [1.682119, 4.503707, 7.593422], [1.681503, 4.503258, 15.625573], [4.537939, 3.918257, 8.551884], [4.535149, 3.921361, 16.589487], [0.566005, 0.30583, 2.01953], [0.555548, 0.317424, 10.037276], [0.561075, 0.319174, 18.075786], [2.106749, 2.986377, 2.008502], [2.112022, 2.980542, 10.037276], [2.111139, 2.981881, 18.079295], [1.099517, 1.725769, 4.535955], [1.105061, 1.724743, 12.566794], [1.120806, 1.715835, 20.628828], [3.962291, 1.146669, 3.567989], [3.960881, 1.139293, 11.608333], [3.971592, 1.146493, 19.638466], [1.673328, 4.499663, 4.462177], [1.682119, 4.503707, 12.481131], [1.680253, 4.496953, 20.538516], [4.523689, 3.927317, 3.479207], [4.537939, 3.918257, 11.522669], [4.541815, 3.92056, 19.564185], [5.082571, 5.325008, 6.023321], [5.087452, 5.325576, 14.052187], [3.530645, 2.662041, 6.019958], [3.530978, 2.662458, 14.052187], [3.536174, 2.657503, 22.100579], [0.023212, -0.010383, 0.009724], [0.0, 0.0, 8.029821], [0.001525, 0.000851, 16.065259], [2.8215, 2.8215, 8.029821], [2.819563, 2.821699, 16.065781], [-0.001937, -0.002785, 4.015217], [0.0, 0.0, 12.044732], [0.002457, 0.004478, 20.088237], [2.815604, 2.827171, 4.012024], [2.8215, 2.8215, 12.044732], [2.826868, 2.816828, 20.092194], [2.878866, 5.395522, 1.985711], [2.872534, 5.383356, 10.037276], [2.877227, 5.383051, 18.078776], [5.539107, 2.524588, 2.015677], [5.550806, 2.536216, 10.037276], [5.54678, 2.537213, 18.072498], [2.768511, 0.261266, 6.020248], [2.770466, 0.259644, 14.052187], [0.093275, 3.107489, 6.025973], [0.092194, 3.106784, 14.052187], [0.105948, 3.118512, 22.094164], [1.089842, 1.724725, 23.618114], [1.155121, 1.67032, 31.914598], [1.155294, 1.670081, 40.121094], [3.924088, 1.125602, 24.539077], [3.976621, 1.15118, 32.766298], [3.97517, 1.149559, 40.972576], [4.029592, 1.1835, 0.454982], [1.614037, 4.46056, 23.657007], [1.666379, 4.49182, 31.914598], [1.666816, 4.492506, 40.122994], [4.456191, 3.991639, 24.589748], [4.487879, 3.97268, 32.766298], [4.489341, 3.970836, 40.972349], [4.554602, 3.918513, 0.493073], [0.533142, 0.167773, 26.159054], [0.534611, 0.151679, 34.392136], [0.530132, 0.153518, 42.600074], [2.28029, 2.964218, 26.168253], [2.286889, 2.973179, 34.392136], [2.287989, 2.971995, 42.598158], [1.160073, 1.668013, 28.661793], [1.155121, 1.67032, 36.869674], [1.150089, 1.673165, 45.071487], [3.979771, 1.15036, 27.808605], [3.976621, 1.15118, 36.017974], [3.9692, 1.146672, 44.234996], [1.672561, 4.494939, 28.646127], [1.666379, 4.49182, 36.869674], [1.664304, 4.493999, 45.065789], [4.492993, 3.970815, 27.804349], [4.487879, 3.97268, 36.017974], [4.48459, 3.973689, 44.22025], [5.078388, 5.339026, 22.089403], [5.112225, 5.490208, 30.282168], [5.108389, 5.491321, 38.495512], [5.110771, 5.477296, 46.713589], [3.355683, 2.670801, 30.283908], [3.356111, 2.669821, 38.495512], [3.362368, 2.680198, 46.704663], [-0.022094, 0.011088, 24.103991], [0.0, 0.0, 32.340448], [-0.001218, -7.3e-05, 40.547403], [2.82603, 2.830265, 24.101452], [2.8215, 2.8215, 32.340448], [2.822375, 2.821231, 40.547023], [2.817641, 2.812418, 0.012227], [0.003562, 0.003035, 28.225766], [0.0, 0.0, 36.443824], [-0.003338, -0.00254, 44.652424], [2.822235, 2.817365, 28.227167], [2.8215, 2.8215, 36.443824], [2.821265, 2.825378, 44.651126], [2.882864, 5.417213, 26.195529], [2.881325, 5.426363, 34.392136], [2.878636, 5.426815, 42.597436], [5.581719, 2.613441, 26.16168], [5.583175, 2.604863, 34.392136], [5.585159, 2.604955, 42.600498], [2.764194, 0.246858, 22.123092], [2.762754, 0.21535, 30.285473], [2.761675, 0.216637, 38.495512], [2.761196, 0.225756, 46.676653], [0.059798, 3.037607, 30.282542], [0.059825, 3.038137, 38.495512], [0.059399, 3.031024, 46.711429]]}}, "run_times": ["r²SCAN relaxation of a strained layer in the DFT code, 4 runs (20 atoms): 45 to 107 s each on 16 vCPUs (AMD EPYC, Intel Xeon).", "r²SCAN bands and permittivity of a strained layer in the DFT code, 2 runs (20 atoms): 114 to 118 s each on 16 vCPUs (AMD EPYC, Intel Xeon).", "r²SCAN, HSE06, dielectric-dependent hybrid and spin–orbit levels of a strained layer in the DFT code, 2 runs (20 atoms): 113 to 152 s each on 16 vCPUs (AMD EPYC).", "r²SCAN relaxation of the superlattice (120 atoms): 257 s on 16 vCPUs (Intel Xeon)."]}